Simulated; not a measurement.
{"formula": "Sr3AuAl3Si2", "space_group": "P-62m", "property": "electric field gradients and quadrupole couplings", "method": {"name": "r²SCAN", "program": "dft", "known_error": "These runs use's own PAW data, which differ from the ground state's."}, "notes": ["The gradients are for atoms at rest. Vzz is the tensor's principal value of largest size. A coupling is the size of eQVzz/h, for the isotope's tabulated quadrupole moment Q (Stone, IAEA, INDC(NDS)-0833, 2021).", "Spin–orbit coupling is left out, which can move the gradients at and beside Au. In our tests it moved some heavy elements' by next to nothing, and Bi's in Bi₂Se₃ by over half."], "caution": "Some of these results are doubtful; see the notes after them.", "structure": {"cell": {"a": 7.218, "c": 4.578}, "sites": [["Sr", "3f", 0.4268, 0, 0], ["Au", "1a", 0, 0, 0], ["Al", "3g", 0.7645, 0, 0.5], ["Si", "2d", "1/3", "2/3", 0.5]], "relaxed_in": "r²SCAN", "starting_structure": "a calculated one from the Alexandria database"}, "values": {"sites": {"Sr": {"Vzz_1e21_V_per_m2": 1.75, "asymmetry": 0.43, "isotope": "87Sr", "quadrupole_coupling_size_MHz": 12.9, "highest_NQR_line_MHz": 2.12}, "Au": {"Vzz_1e21_V_per_m2": 1.44, "asymmetry": 0.0, "Vzz_axis": "along c", "isotope": "197Au", "quadrupole_coupling_size_MHz": 19.1, "highest_NQR_line_MHz": 9.53}, "Al": {"Vzz_1e21_V_per_m2": -1.21, "asymmetry": 0.25, "isotope": "27Al", "quadrupole_coupling_size_MHz": 4.28, "highest_NQR_line_MHz": 1.27}, "Si": {"Vzz_1e21_V_per_m2": -6.54, "asymmetry": 0.0}}}, "ground_state": {"method": "r²SCAN", "program": "dft", "energy_above_hull_meV_per_atom": 89, "magnetic_order": "none"}, "notes_on_the_results": {"notes": ["At Au, a coarser mesh of k-points changes the gradient by 7%.", "By Löwdin's projections in the DFT code, Au's d orbitals hold 9.52 electrons, and dxy + dx²−y² − (dxz + dyz)/2 − dz² is +0.08, with z along the axis of Vzz. These counts move charge from anions to cations, so they compare only between sites with like neighbours, and to about 0.03 electron. A positive imbalance makes Vzz more positive, but uneven p orbitals, which aren't counted, often outweigh it.", "The gradient at Au is less sure than the known error says. Those of linear gold(I) were 11 to 38% too small, and those of square-planar gold(III) up to 1.9 mm/s off, most of all where the measured one is near zero.", "At Sr, Al and Si, a coarser mesh of k-points may change the gradient by up to a quarter, or by 0.04 × 10²¹ V/m² where it is small."]}, "run_times": {"this_property": ["r²SCAN single point with electric field gradients (9 atoms, 2,592 k-points): 1.8 min on 4 vCPUs (Intel Xeon).", "r²SCAN single point with electric field gradients on a coarser k-mesh as a check (9 atoms, 1,134 k-points): 69 s on 4 vCPUs (Intel Xeon).", "r²SCAN single point (9 atoms, 539 k-points): 20 s on 4 vCPUs (AMD EPYC).", "Together these used 13 vCPU-minutes."]}}